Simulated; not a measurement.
{"formula": "LaAuSe", "space_group": "P4/nmm", "property": "optical response and colour of a metal", "method": {"name": "r²SCAN+rVV10", "program": "dft", "known_error": "In our tests on 21 metals, its reflectance near 633 nm missed the measured one by 4 percentage points in the median, but by 19 to 28 in copper, TiN and AuAl₂, and in an earlier test by 38 in VN."}, "notes": ["The spectrum is that of independent particles, without local fields or spin–orbit coupling. The free electrons' damping isn't calculated, but taken as 0.1 eV. The transitions between bands are smeared by 0.1 eV, and their lifetimes, which would smooth peaks and dips, are left out.", "A reflectance is a flat surface's at normal incidence, and the colour is that of its mirror reflection in daylight. They and ε are means over polarisations. The film is free-standing and has that mean ε, and the sunlight is AM1.5G. The sphere is far smaller than the wavelength, and a value for a range is a mean over photon energy. The dip is the lowest clear local minimum from 390 to 750 nm, and its place is only rough.", "r²SCAN+rVV10 puts the filled d bands of Au too high, so any transitions from them begin too low, in a true metal by some tenths of an eV. r²SCAN+rVV10 misplaces the f levels of La, so the transitions from or to them are unreliable.", "The lowest plasmon is taken as the first energy at which ε₁ rises through zero with an ε₂ under 2, or under 5 if that zero is sharp. The strongest peak of energy loss can lie far higher. Over 8 eV ε₁ often grazes zero, so the plasmon can be many eV wide, and another zero could have counted. Its energy hasn't been tested against measurement."], "values": {"unscreened_plasma_energy_of_free_electrons_eV": 1.56, "least_unscreened_plasma_energy_over_polarisations_eV": 0.9, "polarisation_of_plasmon_and_onset": "across c", "lowest_plasmon_eV": 10.91, "interband_onset_eV": null, "reflectance_percent": {"450 nm": 32, "550 nm": 27, "633 nm": 33, "650 nm": 36}, "permittivity_at_633_nm": {"ε1": 4.4, "ε2": 4.4}, "dip_in_reflectance": {"wavelength_nm": 570, "reflectance_percent": 27}, "interband_ε2": {"0.5 eV": 22, "0.75 eV": 19, "1 eV": 28, "1.25 eV": 16, "1.5 eV": 8.7, "2 eV": 4.2, "3 eV": 8.5, "5 eV": 9.3}, "colour_CIELAB": {"L*": 60, "a*": 4, "b*": -5, "C*": 6}, "sunlight_absorbed_by_an_opaque_piece_percent": 59, "daylight_through_a_10_nm_film_percent": 56, "width_of_hyperbolic_range_eV": 0.0, "absorption_of_a_small_sphere_in_water_um2_per_um3": {"400 to 700 nm": 14, "700 to 1350 nm": 7.5}, "mean_interband_ε2_from_800_to_2500_nm": 19}, "structure": {"origin_choice": 2, "cell": {"a": 4.221, "c": 8.53}, "sites": [["La", "2c", 0.25, 0.25, 0.2801], ["Au", "2a", 0.75, 0.25, 0], ["Se", "2c", 0.25, 0.25, 0.6412]], "relaxed_in": "r²SCAN+rVV10", "starting_structure": "a calculated one from the Alexandria database"}, "ground_state": {"method": "r²SCAN+rVV10", "program": "dft", "energy_above_hull_meV_per_atom": 66, "magnetic_order": "none"}, "notes_on_the_results": {"notes": ["The free electrons' plasma energy is 1.56 eV (1.8 across c and 0.9 along c). The plasmon is given for light polarised across c, where the crystal conducts best. That polarisation's ε₁ first rises through zero at 0.15 eV, but with an ε₂ of 147 that is too damped to count as a plasmon. The lowest zero that is sharp, or has little loss, is the plasmon at 10.91 eV.", "Up to 8 eV, the mean ε₂ of the transitions between bands has local peaks of 28 at 1.0 eV and 9.8 at 4.6 eV. For light polarised across c, the ε₂ of the transitions between bands is already over 1 at 0.3 eV, the lowest energy that is looked at, so no onset is given. A clear window, in which it stays under 1 just above the plasmon, is looked for only where the plasmon lies under 5 eV.", "At 633 nm, by axis, ε is −0.28 + 4.9i across c and 14 + 3.3i along c.", "Between 0.5 and 5 eV, a small sphere of it in water absorbs with its most prominent peak at 1.90 eV, where its cross-section for each volume is 22 μm² per μm³ and ε is −1.1 + 5.5i for the polarisation that absorbs most. By 5 eV that cross-section has risen further, to 40. The sphere's plasmon needs ε₁ near −3.5 and a small ε₂.", "From 1.04 eV to 1.97 eV, ε₁ is negative for one polarisation and positive for another, and that is the widest of several such stretches. But to count as hyperbolic it has to be larger in size than ε₂ in both, and no such range is 0.05 eV wide. Within that stretch it comes nearest at 1.44 eV, where ε is −8.2 + 13i across c and 12 + 3.8i along c."]}, "run_times": {"this_property": ["r²SCAN+rVV10 single point with independent-particle optics (6 atoms, 384 k-points, 192-point k-mesh for the optics, 115 bands, k·p interpolation between the k-points): 57 s on 4 vCPUs (AMD EPYC)."]}}